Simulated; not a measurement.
{"formula": "SrScMgPt2", "space_group": "I-4m2", "property": "plasma frequency and Fermi velocity", "method": {"name": "r²SCAN", "program": "The DFT code and BoltzTraP2 26.3.1", "known_error": "In our tests on 28 metals, its plasma frequencies missed the measured ones by 13% in the median and were mostly too high, most of all in the magnets Fe and FeSn, at 1.7 and 2.6 times the measured."}, "notes": ["BoltzTraP2 interpolated the bands from 180 irreducible k-points. The sums over the Fermi surface are at 300 K, without spin–orbit coupling. The plasma frequency is Drude's, unscreened. All electrons are taken to have one mean free path λ, which isn't calculated. Correlations that make electrons heavier are left out."], "values": {"plasma_frequency_eV": 3.77, "rms_fermi_velocity_1e5_m_per_s": 5.57, "resistivity_times_mean_free_path_1e-16_ohm_m2": 20.5, "lowest_plasma_frequency_eV": 3.31, "highest_plasma_frequency_eV": 4.56, "resistivity_times_mean_free_path_along_best_axis_1e-16_ohm_m2": 14.7, "resistivity_times_mean_free_path_along_worst_axis_1e-16_ohm_m2": 25.5}, "structure": {"cell": {"a": 4.349, "c": 11.832}, "sites": [["Sr", "2a", 0, 0, 0], ["Sc", "2c", 0, 0.5, 0.25], ["Mg", "2d", 0, 0.5, 0.75], ["Pt", "4e", 0, 0, 0.3861]], "relaxed_in": "r²SCAN", "starting_structure": "a calculated one from the Open Quantum Materials Database"}, "ground_state": {"method": "r²SCAN", "program": "dft", "energy_above_hull_meV_per_atom": 29, "magnetic_order": "none"}, "notes_on_the_results": {"notes": ["The plasma frequency is 3.31 eV in the ab plane and 4.56 along c, with a root mean square of 3.77. On their own k-mesh, these sums have 0.39 states per eV and atom at the Fermi level.", "The resistivity times λ is 25.5 × 10⁻¹⁶ Ω m² in the ab plane and 14.7 along c, with a harmonic mean of 20.5."]}, "run_times": {"this_property": ["r²SCAN single point with band energies, 3 runs (5 atoms, 400 k-points): from 13 s (bands at 87 k-points) to 25 s (bands at 320 k-points) on 4 vCPUs (AMD EPYC), summing to 57 s.", "BoltzTraP2, band interpolation and Boltzmann transport, 2 runs (5 atoms, 4 bands): 7 s (87 irreducible k-points) and 7 s (180 irreducible k-points) on 4 vCPUs (AMD EPYC).", "Together these used 4.7 vCPU-minutes."]}}